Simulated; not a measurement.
{"formula": "TlNpWO6", "space_group": "Cm", "property": "electric field gradients and quadrupole couplings", "method": {"name": "r²SCAN+U (U = 1 eV on Np and 3 eV on W)", "program": "dft", "known_error": "In our tests on 74 crystals, none a known magnet or with a U, 83 quadrupole couplings lay typically 10% from the measured ones, but small ones can be far off, and in four salts with nearly degenerate d orbitals Fe's Mössbauer splittings were mostly 1.6 to 3 times too large."}, "notes": ["The gradients are for atoms at rest. Vzz is the tensor's principal value of largest size. A coupling is the size of eQVzz/h, for the isotope's tabulated quadrupole moment Q (Stone, IAEA, INDC(NDS)-0833, 2021). A site's number counts its element's sites in the structure's order.", "Spin–orbit coupling is left out, which can move the gradients at and beside Tl, Np and W. In our tests it moved some heavy elements' by next to nothing, and Bi's in Bi₂Se₃ by over half.", "We haven't compared a gradient at Tl1, Tl2 and W with measurement, so the known error doesn't cover it.", "The gradients are those of the magnetic state, whose order, uneven filling of the orbitals or slight distortion can give a site a gradient or an asymmetry that the structure's symmetry forbids. Where it makes a site's atoms differ, the largest is given. An NQR line leaves out the hyperfine field of that order, which would split it.", "The remaining notes are on the crystal's structure and ground state.", "The ground state's moments on neptunium are the spins alone, without the orbital moments that spin–orbit coupling brings. The real moments on neptunium, and their order, may be quite different, or they may vanish.", "With spin–orbit coupling a gap in r²SCAN+U is usually too narrow, so it needn't be nearer the real one than the gap without.", "r²SCAN+U can choose the wrong magnetic order, or give one to a crystal that really has none."], "caution": "Some of these results are doubtful; see the notes after them.", "values": {"sites": {"Tl1": {"Vzz_1e21_V_per_m2": 16.2, "asymmetry": 0.56}, "Tl2": {"Vzz_1e21_V_per_m2": 5.6, "asymmetry": 0.13}, "Np1": {"Vzz_1e21_V_per_m2": null}, "Np2": {"Vzz_1e21_V_per_m2": null}, "W": {"Vzz_1e21_V_per_m2": -28.0, "asymmetry": 0.35}, "O1": {"Vzz_1e21_V_per_m2": 4.24, "asymmetry": 0.8, "Vzz_axis": "along b", "isotope": "17O", "quadrupole_coupling_size_MHz": 2.62, "highest_NQR_line_MHz": 0.716}, "O2": {"Vzz_1e21_V_per_m2": 2.39, "asymmetry": 0.71, "Vzz_axis": "towards a neighbouring Np", "isotope": "17O", "quadrupole_coupling_size_MHz": 1.48, "highest_NQR_line_MHz": 0.411}, "O3": {"Vzz_1e21_V_per_m2": 3.03, "asymmetry": 0.4, "Vzz_axis": "towards a neighbouring Np", "isotope": "17O", "quadrupole_coupling_size_MHz": 1.88, "highest_NQR_line_MHz": 0.547}, "O4": {"Vzz_1e21_V_per_m2": 4.12, "asymmetry": 0.68, "Vzz_axis": "along b", "isotope": "17O", "quadrupole_coupling_size_MHz": 2.55, "highest_NQR_line_MHz": 0.711}, "O5": {"Vzz_1e21_V_per_m2": 2.88, "asymmetry": 0.53, "Vzz_axis": "at 23° to its shortest bond (to W)", "isotope": "17O", "quadrupole_coupling_size_MHz": 1.78, "highest_NQR_line_MHz": 0.509}, "O6": {"Vzz_1e21_V_per_m2": 3.29, "asymmetry": 0.75, "Vzz_axis": "at 22° to its shortest bond (to W)", "isotope": "17O", "quadrupole_coupling_size_MHz": 2.04, "highest_NQR_line_MHz": 0.562}, "O7": {"Vzz_1e21_V_per_m2": -0.97, "asymmetry": 0.26, "Vzz_axis": "at 59° to its shortest bond (to W)", "isotope": "17O", "quadrupole_coupling_size_MHz": 0.602, "highest_NQR_line_MHz": 0.178}, "O8": {"Vzz_1e21_V_per_m2": -2.1, "asymmetry": 0.52, "Vzz_axis": "at 64° to its shortest bond (to W)", "isotope": "17O", "quadrupole_coupling_size_MHz": 1.3, "highest_NQR_line_MHz": 0.373}}}, "structure": {"cell": {"a": 13.365, "b": 7.398, "c": 7.885, "beta": 124.63}, "sites": [["Tl", "2a", 0, 0, 0], ["Tl", "2a", 0.2982, 0, 0.8061], ["Np", "2a", 0.632, 0, 0.01], ["Np", "2a", 0.6379, 0, 0.5143], ["W", "4b", 0.3866, 0.2496, 0.5073], ["O", "2a", 0.3382, 0, 0.4801], ["O", "2a", 0.5634, 0, 0.1743], ["O", "2a", 0.7008, 0, 0.8464], ["O", "2a", 0.9321, 0, 0.5617], ["O", "4b", 0.0071, 0.3046, 0.4647], ["O", "4b", 0.2648, 0.3073, 0.5758], ["O", "4b", 0.2669, 0.2946, 0.237], ["O", "4b", 0.4937, 0.2067, 0.801]], "relaxed_in": "r²SCAN+U (U = 1 eV on Np and 3 eV on W)", "starting_structure": "a calculated one from the Alexandria database"}, "ground_state": {"method": "r²SCAN+U", "program": "dft", "energy_above_hull_meV_per_atom": 67, "magnetic_order": "ferromagnetic", "kind_of_order_is_decided_in_this_method": false}, "notes_on_the_results": {"notes": ["In 10²¹ V/m², Vzz comes out as −19.3 (asymmetry 0.64) at Np1 and +12.4 (asymmetry 0.80) at Np2. That isn't given as a value, since the f shell may be partly filled, and this calculation can't be relied on for which of its orbitals are filled.", "By Löwdin's projections, O1's p orbital along the axis of Vzz holds 1.58 electrons, and the two across it 1.68 each on average; O4's p orbital along the axis of Vzz holds 1.58 electrons, and the two across it 1.68 each on average; O6's p orbital along the axis of Vzz holds 1.54 electrons, and the two across it 1.65 each on average. These counts move charge from anions to cations, so they compare only between sites with like neighbours, and to about 0.03 electron. In our tests an imbalance of under 0.2 electron followed the gradient poorly.", "Where the asymmetry is near 1, Vzz's sign and axis say little.", "The remaining notes are on the crystal's structure and ground state.", "The crystal's relaxation began in space group Imma with 18 atoms in the primitive cell, and didn't keep that symmetry.", "The magnetic order is undecided, since an order that lay near or below parallel spins in rougher runs has no final run on this structure.", "The electrons with a U may settle in several states, and this is the lowest that a search found in this cell. An order of f orbitals can distort a crystal far more here than it really does."]}, "run_times": {"this_property": ["r²SCAN+U single point with electric field gradients (36 atoms, 64 k-points, spin-polarised): 2.6 min on 16 vCPUs (Intel Xeon).", "r²SCAN+U single point (36 atoms, 64 k-points, spin-polarised): 4.2 min on 16 vCPUs (Intel Xeon).", "Together these used 1.8 vCPU-hours."]}}